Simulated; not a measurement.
{"formula": "Zr4FeAg", "space_group": "P4/mcc", "property": "magnetic moments under pressure", "method": {"name": "r²SCAN, from cells of slightly less and more volume with the shape and atoms relaxed, at 0 K", "program": "dft", "known_error": "In our tests of r²SCAN on three strongly magnetic metals, the net moment's fall with pressure was within 12% of the measured one in two of them, but three times too small in YFe₂, and in 29 crystals whose d ln m/d ln V was 1 or more, another meta-GGA found no magnetic order in half, and typically differed by a factor of two in the rest."}, "notes": ["The remaining notes are on the crystal's structure and ground state.", "r²SCAN puts the magnetic metals Cr, Fe and Co too low in energy beside many of their compounds, so one that has been made can seem unstable, most of all where that element is among its competing phases.", "r²SCAN can give a metal moments that are too large, or that the real one lacks, and can choose the wrong order."], "structure": {"cell": {"a": 6.553, "c": 5.65}, "sites": [["Zr", "8m", 0.147, 0.3138, 0], ["Fe", "2a", 0, 0, 0.25], ["Ag", "2c", 0.5, 0.5, 0.25]], "relaxed_in": "r²SCAN", "starting_structure": "a guess, made by putting other elements into a known structure and scaling its cell"}, "values": {"log_moment_slope_with_log_volume": 5.89, "hydrostatic_bulk_modulus_GPa": 99.1}, "ground_state": {"method": "r²SCAN", "program": "dft", "energy_above_hull_meV_per_atom": 94, "magnetic_order": "antiferromagnetic"}, "notes_on_the_results": {"notes": ["With 2% less and more volume (steps of 0.02 in ln V), and the shape and atoms relaxed, in the same magnetic order, the pressure changes by +2.06 and −1.91 GPa, which is a bulk modulus of 99.1 GPa. Each 1% of volume changes a by 0.29% and c by 0.42%.", "The integral of the spin density's size, which is 0.28 μB per atom, changes by −12.39% when squeezed and by +11.17% when stretched, so d ln m/d ln V is 5.89."]}, "run_times": {"this_property": ["r²SCAN relaxation in a fixed cell, 7 runs (24 atoms, 180 k-points, spin-polarised): from 99 s (2 steps) to 3.9 min (3 steps) on 16 vCPUs (Intel Xeon), summing to 19 min."]}}